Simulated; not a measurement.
{"reaction": "InH2Et → InHEt + H", "what": "Loss of H from ethyldihydridoindium as a radical, in the gas", "ligands": {"Et": "ethyl"}, "about": "Each species is calculated as one uncharged molecule in vacuum, in its lowest form found, whatever its form in a real solid, liquid or vapour. Molecules are chosen to fill series, and some have never been made.", "series": ["Loss of H from MH2Et as a radical, in the gas", "Loss of X from InEtX2 as a radical, in the gas", "Loss of H from InH2Z as a radical, in the gas", "Loss of H from InHₙEt₃₋ₙ as a radical, in the gas"], "method": {"program": "The DFT code, in Gaussian basis sets, with all electrons and scalar relativity (X2C).", "structures": "Shapes, conformers and spins were searched with the learned potential OrbMol-v2. The lowest few of each spin were then relaxed in PBE0-D3(BJ), which also gave the harmonic vibrations. That used x2c-TZVPPall on C and H, and the energies' basis on other atoms.", "energies": "Single points on those structures, each with a search for lower electronic states, in x2c-TZVPPall (quadruple zeta from K on) with added diffuse functions, and with no counterpoise correction. Open shells are unrestricted, and so is a singlet where that lowers it. Each species has the spin that is lowest in ωB97M-V, which is the main method. ωB97M(2) is a double hybrid.", "CCSD(T)": "On restricted Hartree–Fock orbitals, in x2c-TZVPPall, plus MP2's change on going to x2c-QZVPPall with added diffuse functions. Hf to Hg instead have cc-pwCVTZ-PP and cc-pwCVQZ-PP, with core potentials. The valence is correlated, with any shells just under it, and the rest is frozen. It isn't extrapolated to a complete basis.", "thermal_terms": "An ideal gas at 1 bar, of rigid rotors with PBE0-D3(BJ)'s unscaled harmonic vibrations. The entropy of modes under about 100 cm⁻¹ is damped by Grimme's formula. Only one conformer counts, so entropies and free energies of floppy molecules are rough. All the methods share these terms, and the spin–orbit shift.", "charges_and_bond_orders": "Intrinsic charges and spin populations come from the DFT code's own form of intrinsic atomic orbitals, and bond orders are Wiberg–Mayer indices in similar orbitals.", "spin_orbit_coupling": "Its shift is that of self-consistent two-component PBE0, in a triple-zeta basis with spin–orbit core potentials on heavy atoms. A light degenerate radical has its first-order lowering instead, and a free F, Cl or Br atom has its hydride's shift plus that lowering (an atom's from the DFT code's built-in PBE atom)."}, "check_against_measurements": "This reaction counts as unchecked, as the check had too few cases like it. On 36 measured main-group bond enthalpies (nearly all to H, halogens or alkyls, and none of them to Ga or In), ωB97M-V is off by a mean of 10 kJ/mol (3.1%), and passes the marks that were set beforehand.", "check_of_the_search": "Of 139 random reactions that were searched again, with 2.5 times the effort and other random starts, 0 of 263 species and 2 of 32 saddles came out over 4 kJ/mol lower. The largest fall in a barrier was 41 kJ/mol (13%). The reaction enthalpies moved by a mean of 0.1 kJ/mol (0.04%). That leaves out 1 whose repeat hadn't ended.", "products_less_reactants": {"enthalpy_at_298_K_kJ_per_mol": {"ωB97M-V": 300.7, "PBE0-D3(BJ)": 284.2, "r²SCAN-D4": 285.0, "ωB97M(2)": 298.3, "CCSD(T)": 297.7}, "agreement": "The 5 values agree on its sign. They span 17 kJ/mol, or 5% of ωB97M-V's.", "its_parts_kJ_per_mol": {"ωB97M-V electronic energy": 314.6, "spin–orbit shift": -0.1, "PBE0-D3(BJ) zero-point energy": -18.8, "heating to 298 K": 5.0}, "PBE0-D3(BJ)_entropy_at_298_K_J_per_mol_K": 113, "ωB97M-V_Gibbs_energy_at_1_bar_kJ_per_mol": {"298 K": 267, "500 K": 243, "700 K": 219}, "D3(BJ)_dispersion's_part_of_PBE0's_value_kJ_per_mol": 0.7}, "the_broken_bond_in_PBE0-D3(BJ)": {"ligand": "H", "distances_Å": {"In–H": 1.735}, "bond_order": 0.92, "relaxed_force_constant_N_per_m": 180, "ligand's_intrinsic_charge_e": -0.19, "ligand's_Bader_charge_e": -0.38, "electronic_energy_to_part_the_unrelaxed_fragments_kJ_per_mol": 299, "their_relaxation_afterwards_kJ_per_mol": {"the rest": -2, "the ligand": 0}}, "ceilings_on_the_rate": {"method": "A rough ceiling, as no path was searched: the equilibrium constant, times the rate at which the two products would rejoin if every collision of hard spheres 5 Å across did so, and at most kT/h. A barrier to rejoining, a change of spin or the need to line up makes the real rate lower, perhaps by powers of ten. It's the forward rate alone, in the high-pressure limit, so a small molecule at a reactor's pressure can be far slower, and a surface far faster. The rates aren't checked against measurements, and an error of 10 kJ/mol changes one 8-fold at 300 °C. The methods share their entropies, whose error can be tenfold too, and isn't in the spread.", "200 °C": {"log10_of_the_rate_per_s": {"ωB97M-V": -16.6, "PBE0-D3(BJ)": -14.8, "r²SCAN-D4": -14.9, "ωB97M(2)": -16.3, "CCSD(T)": -16.3}, "spread_across_methods_in_powers_of_ten": 1.8, "in_ωB97M-V": {"set_by": "the products' parting", "ΔH_kJ_per_mol": 302, "log10_of_the_prefactor_of_exp(−ΔH/RT)_per_s": 16.8}}, "300 °C": {"log10_of_the_rate_per_s": {"ωB97M-V": -10.8, "PBE0-D3(BJ)": -9.3, "r²SCAN-D4": -9.4, "ωB97M(2)": -10.6, "CCSD(T)": -10.5}, "spread_across_methods_in_powers_of_ten": 1.5, "in_ωB97M-V": {"set_by": "the products' parting", "ΔH_kJ_per_mol": 303, "log10_of_the_prefactor_of_exp(−ΔH/RT)_per_s": 16.8}}, "400 °C": {"log10_of_the_rate_per_s": {"ωB97M-V": -6.7, "PBE0-D3(BJ)": -5.4, "r²SCAN-D4": -5.5, "ωB97M(2)": -6.5, "CCSD(T)": -6.5}, "spread_across_methods_in_powers_of_ten": 1.3, "in_ωB97M-V": {"set_by": "the products' parting", "ΔH_kJ_per_mol": 304, "log10_of_the_prefactor_of_exp(−ΔH/RT)_per_s": 16.8}}}, "species": [{"species": "InH2Et", "name": "ethyldihydridoindium", "formula": "C2H7In", "spin": "singlet", "starts_relaxed": {"by the learned potential": 24, "by DFT, until clearly higher": 2}, "in_PBE0-D3(BJ)": {"bonds_to_the_centre": [{"ligand": "H", "count": 2, "distances_Å": {"In–H": 1.733}, "bond_order": 0.92, "relaxed_force_constant_N_per_m": 182, "ligand's_intrinsic_charge_e": -0.19}, {"ligand": "Et", "count": 1, "distances_Å": {"In–C": 2.166}, "bond_order": 0.87, "relaxed_force_constant_N_per_m": 184, "ligand's_intrinsic_charge_e": -0.29}], "angles_degrees": {"C–In–H": [120, 121], "H–In–H": [119]}, "centre's_charge_e": {"intrinsic": 0.68, "Bader": 1.13}, "dipole_moment_D": 0.83, "highest_filled_level_eV": -7.09, "orbital_gap_eV": 5.53, "zero_point_energy_kJ_per_mol": 198.2, "entropy_at_298_K_J_per_mol_K": 325, "strongest_harmonic_infrared_bands_[cm⁻¹,km/mol]": [[355, 56], [450, 65], [604, 182], [631, 74], [1779, 520]], "atoms_Å": "In 0.000 0.000 0.000; H 1.050 0.646 -1.218; H -1.095 -1.279 -0.416; C -0.946 0.115 2.986; C 0.039 0.767 2.025; H -0.773 -0.960 3.077; H -1.979 0.240 2.655; H -0.876 0.540 3.992; H -0.132 1.845 1.959; H 1.068 0.658 2.384"}}, {"species": "InHEt", "name": "ethylhydridoindium", "formula": "C2H6In", "spin": "doublet", "⟨S²⟩_in_ωB97M-V": 0.754, "starts_relaxed": {"by the learned potential": 24, "by DFT, until clearly higher": 3}, "in_PBE0-D3(BJ)": {"bonds_to_the_centre": [{"ligand": "H", "count": 1, "distances_Å": {"In–H": 1.773}, "bond_order": 0.91, "relaxed_force_constant_N_per_m": 150, "ligand's_intrinsic_charge_e": -0.18}, {"ligand": "Et", "count": 1, "distances_Å": {"In–C": 2.207}, "bond_order": 0.88, "relaxed_force_constant_N_per_m": 144, "ligand's_intrinsic_charge_e": -0.26}], "angles_degrees": {"C–In–H": [119]}, "centre's_charge_e": {"intrinsic": 0.45, "Bader": 0.72}, "centre's_intrinsic_spin_population": 0.74, "dipole_moment_D": 0.86, "highest_filled_level_eV": -5.05, "orbital_gap_eV": 2.71, "zero_point_energy_kJ_per_mol": 179.4, "entropy_at_298_K_J_per_mol_K": 324, "strongest_harmonic_infrared_bands_[cm⁻¹,km/mol]": [[455, 80], [1156, 48], [1607, 445], [3027, 56], [3115, 37]], "atoms_Å": "In 0.000 0.000 0.000; H 0.576 0.299 -1.650; C 0.714 0.301 3.091; C 1.267 0.589 1.709; H -0.233 0.817 3.264; H 0.527 -0.765 3.239; H 1.404 0.620 3.879; H 2.218 0.075 1.536; H 1.455 1.657 1.560"}}, {"species": "H", "name": "hydrogen atom", "formula": "H", "smiles": "[H]", "spin": "doublet", "⟨S²⟩_in_ωB97M-V": 0.75}], "run_times": ["search over shapes, conformers and spins, with the learned potential OrbMol-v2, 2 runs (9 to 10 atoms): 35 to 40 s each on 4 vCPUs (AMD EPYC).", "PBE0-D3(BJ) relaxations and vibrations, in the DFT code, 3 runs (1 to 10 atoms): 4 to 331 s each on 4 vCPUs (AMD EPYC, Intel Xeon).", "single points in four functionals, with PBE0's charges and bond orders, in the DFT code, 3 runs (1 to 10 atoms): 7 to 90 s each on 4 vCPUs (AMD EPYC, Intel Xeon).", "PBE0 single points without and with spin–orbit coupling, in the DFT code, 3 runs (1 to 10 atoms): 3 to 36 s each on 4 vCPUs (AMD EPYC).", "CCSD(T) in a triple-zeta basis, and MP2 in a quadruple-zeta one, in the DFT code, 2 runs (9 to 10 atoms): 39 to 96 s each on 8 vCPUs (AMD EPYC).", "CCSD(T) in a triple-zeta basis, and MP2 in a quadruple-zeta one, in the DFT code (1 atoms): 2 s on 4 vCPUs (AMD EPYC).", "PBE0-D3(BJ) single points of the two unrelaxed fragments, in the DFT code (9 atoms): 9 s on 4 vCPUs (AMD EPYC)."]}